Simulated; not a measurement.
{"formula": "MnMoO4", "space_group": "Cmcm", "property": "magnetic ordering temperature, exchange couplings and magnons", "method": {"name": "r²SCAN+U (U = 1.7 eV on Mn and 2.7 eV on Mo) fit to collinear orders' energies, with a classical Monte Carlo", "program": "The DFT code and UppASD 6.0.2", "known_error": "On oxides and fluorides with a U it was mostly too low, and came within a quarter of the measured ordering temperature for 7 of 9 in our first test but only 1 of 11 in a second, where it gave 0.1 to 2 times the measured one, and it was far too high for a ferromagnetic iodide."}, "notes": ["The couplings are from the energies of collinear orders, with the relaxed crystal held. 15 runs were made, in cells of up to 24 atoms. The k-meshes have 30 to 60 points.", "The magnons are from linear spin-wave theory without anisotropy.", "The Curie–Weiss temperature is much rougher than an ordering temperature, and can have the wrong sign where couplings compete.", "A coupling's neighbours are the number of such pairs that an atom of its first site has, on average.", "With the same couplings, quantum spins S would have mean-field and Curie–Weiss temperatures (S + 1)/S times as large as these classical ones.", "With a U the couplings and magnons may still be too strong. Classical spins order too low, which can hide that in the temperature.", "The remaining notes are on the crystal's structure and ground state.", "In our tests on oxides of divalent Mn or Ni, the gap in r²SCAN with a U was mostly too narrow, by up to 1.8 eV.", "r²SCAN+U can choose the wrong magnetic order, or give one to a crystal that really has none."], "values": {"neel_temperature_K": 15, "mean_field_temperature_K": 24, "curie_weiss_temperature_K": -29, "model_keeps_the_order": true, "magnon_bandwidth_meV": 2.6, "fastest_magnon_speed_km_per_s": 1.2, "slowest_magnon_speed_km_per_s": 0.5, "mean_spins_with_what_they_induce_μB": {"Mn": 5.0}, "chief_couplings": [{"pair": "Mn–Mn", "distance_Å": 3.3, "neighbours": 2, "spins": "opposed", "J_meV": -1.96}, {"pair": "Mn–Mn", "distance_Å": 5.27, "neighbours": 4, "spins": "opposed", "J_meV": -0.76}, {"pair": "Mn–Mn", "distance_Å": 5.85, "neighbours": 2, "spins": "parallel", "J_meV": -0.14}, {"pair": "Mn–Mn", "distance_Å": 6.22, "neighbours": 8, "spins": "parallel", "J_meV": -0.02}, {"pair": "Mn–Mn", "distance_Å": 6.6, "neighbours": 2, "spins": "parallel", "J_meV": -0.08}, {"pair": "Mn–Mn", "distance_Å": 6.72, "neighbours": 4, "spins": "opposed", "J_meV": 0.03}]}, "measured": ["Measured on MnMoO4 (C2/m): Curie-Weiss temperature -31 K (single crystal, Curie-Weiss fit above 30 K).", "Measured on MnMoO4 (C2/m): Néel temperature 13 K (single crystal)."], "structure": {"cell": {"a": 5.853, "b": 8.766, "c": 6.599}, "sites": [["Mn", "4a", 0, 0, 0], ["Mo", "4c", 0, 0.3559, 0.25], ["O", "8f", 0, 0.2392, 0.0362], ["O", "8g", 0.2466, 0.9733, 0.25]], "relaxed_in": "r²SCAN+U (U = 1.7 eV on Mn and 2.7 eV on Mo)", "starting_structure": "a calculated one from the Open Quantum Materials Database"}, "ground_state": {"method": "r²SCAN+U", "program": "dft", "energy_above_hull_meV_per_atom": 20, "magnetic_order": "antiferromagnetic"}, "notes_on_the_results": {"notes": ["They are fitted to E = −Σ J e·e over pairs of unit vectors, so a positive J favours parallel spins. There are 6 couplings, out to 6.7 Å, which take in those of longer bonds. The fit misses the energies by 0.03 meV per spin, where those energies span 6.8 meV per spin.", "All of one atom's couplings add up to: Mn +6.20 meV. In such a sum each counts as positive where it favours this order. In the model, parallel spins lie 6.8 meV per spin above this order, with the structure held.", "In the model this order is stable against every small turn, so no spiral, canting or other order lies lower.", "The remaining notes are on the crystal's structure and ground state.", "The crystal lies 20 meV per atom above another structure of this formula, one from the Materials Project in space group P2/c."]}, "run_times": {"this_property": ["r²SCAN+U single point, 13 runs (spin-polarised): from 17 s (12 atoms, 60 k-points) to 35 s (24 atoms, 30 k-points) on 4 vCPUs (AMD EPYC), summing to 5.3 min.", "r²SCAN+U single point, 2 runs (24 atoms, 36 k-points, spin-polarised): 9 to 10 s each on 16 vCPUs (AMD EPYC).", "UppASD, classical Heisenberg Monte Carlo temperature scan with the model's ground state and spin waves (4 spins and 44 couplings per cell, supercells of some thousands of spins): 24 s on 16 vCPUs (AMD EPYC).", "Together these used 33 vCPU-minutes."]}}